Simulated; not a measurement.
{"material": "ScNiGa₂ on Si(001)", "family": "metallic compounds on silicon and germanium", "design": {"semiconductor": "Si", "face": "(001)", "contact": "ScNiGa2"}, "name": "ScNiGa₂ on Si(001)", "semiconductor": "Si", "semiconductor_face": "(001)", "contact": "ScNiGa2", "contact_structure": "relaxed from COD 1522446", "contact_space_group": "Cmcm", "spin": "none, so any magnetic order is left out", "terminating_element": null, "segregated_element": null, "method": "Periodic cells of alternating semiconductor and contact, each with two interfaces and its own orientation of the contact, which takes the strain. The learned potential PET-MAD chose each cell's endings and arrangement. Our DFT code then relaxed all but the semiconductor's middle in r²SCAN (PAW, 480 eV). A barrier joins r²SCAN's Fermi level to the bulk's HSE06 band edges through the electrostatic potential in that middle, with spin–orbit coupling in the valence edge. It and the interface energy are means of the cell's two interfaces. The interface energy is against the bulk semiconductor and the strained contact, whose strain energy is the learned potential's, at the chemical potentials given, and against the pure element for any added atoms. A relaxation has settled once its forces are under 0.12 eV/Å and the next step promises under 0.03 eV, or once they are under 0.35 eV/Å and two steps have gained under 0.03 eV.", "check_against_measurements": {"summary": "This method failed its comparison with measurements on such contacts. Against published barriers of 12 compound contacts on Si and Ge, half of them sputtered nitrides and most with one reading, it was 0.30 eV off (root mean square). The difference between two contacts was 0.36 eV off, which is worse than the 0.26 eV of predicting none, and had the right sign in only 7 of 18 pairs that differ by 0.2 eV or more. Three of the nitrides, including the worst miss, had an amorphous layer at the interface, which the calculation lacks, but it fails without them too. SiGe and interface energies are unchecked. So these values are this method's, and aren't known to be a real contact's.", "properties": {}}, "notes": ["every interface is clean and at 0 K; the search lets the outer 3 to 4 Å of each crystal mix, which for a reactive metal can take up most or all of the contact, as that may be only 11 Å thick", "the search is short and can miss the lowest arrangement, and the barriers have no image lowering or band bending", "the k-mesh is shifted to leave out the zone's centre, so states at a band's very edge aren't sampled; a negative barrier means that the Fermi level lies in the band, and its size is rough", "VASP supplied the band edges' small steps from the k-mesh to the true extrema, and the spin–orbit shift"], "electron_barrier_eV": 0.22, "hole_barrier_eV": 0.89, "hse06_band_gap_eV": 1.12, "interface_energy_J_per_m2": 0.82, "values_are": "means over the cells", "cells_without_a_result": 0, "barrier_standard_error_eV": 0.1, "barrier_standard_error_is": "from the 0.14 eV by which such a contact's cells usually scatter", "chemical_potentials_against_the_elements_eV": {"Si": 0.0, "Sc": -0.93, "Ni": -0.93, "Ga": -0.46}, "cells": [{"contact_face": "(001)", "contact_strains_percent": [6.1, -2.5], "area_angstrom2": 59.2, "formula": "Ga24Ni15Sc17Si66", "electron_barrier_eV": 0.23, "hole_barrier_eV": 0.89, "interface_energy_J_per_m2": 0.72, "k_mesh": [6, 4, 1], "largest_force_eV_per_angstrom": 0.104, "relaxation_settled": true, "thickest_mixed_layer_angstrom": 1.5, "contact_atoms": 56, "contact_atoms_over_3.6_angstrom_from_the_semiconductors": 35, "structure_from_the_learned_potential": {"lattice_angstrom": [[3.846, 3.846, 0.0], [-7.693, 7.693, 0.0], [-0.4, 4.82, 36.819]], "species": ["Sc", "Ni", "Sc", "Ni", "Sc", "Ni", "Ga", "Ga", "Ga", "Ga", "Ga", "Ga", "Ni", "Sc", "Sc", "Ni", "Ni", "Sc", "Si", "Si", "Si", "Sc", "Si", "Si", "Si", "Si", "Si", "Si", "Si", "Si", "Si", "Si", "Si", "Si", "Si", "Si", "Si", "Si", "Si", "Si", "Si", "Si", "Si", "Si", "Si", "Si", "Si", "Si", "Si", "Si", "Si", "Si", "Si", "Si", "Si", "Si", "Si", "Si", "Si", "Si", "Si", "Si", "Si", "Si", "Si", "Si", "Si", "Si", "Si", "Si", "Si", "Si", "Si", "Si", "Si", "Si", "Si", "Si", "Sc", "Si", "Si", "Si", "Si", "Si", "Si", "Si", "Sc", "Ni", "Ni", "Sc", "Sc", "Ni", "Ga", "Ga", "Ga", "Ga", "Ga", "Ga", "Ni", "Ni", "Sc", "Ni", "Sc", "Sc", "Ga", "Ga", "Ga", "Ga", "Ga", "Ga", "Sc", "Sc", "Sc", "Ni", "Ni", "Ni", "Ga", "Ga", "Ga", "Ga", "Ga", "Ga"], "cartesian_positions_angstrom": [[2.228, 2.642, -14.562], [-0.555, 1.318, -14.547], [-1.593, 3.907, -14.498], [-4.423, 7.687, -14.465], [-1.566, 8.975, -14.451], [-0.55, 6.434, -14.405], [-2.76, 6.316, -13.263], [1.228, 5.17, -13.23], [-6.6, 7.844, -13.206], [-3.773, 9.19, -12.674], [0.137, 2.66, -12.633], [-3.599, 3.981, -12.411], [-2.007, 7.878, -11.653], [-5.094, 6.501, -11.386], [-0.717, 5.241, -11.28], [-5.853, 9.18, -11.21], [-1.992, 2.614, -11.241], [2.849, 3.965, -11.21], [-3.762, 8.856, -10.22], [0.031, 2.729, -10.172], [-2.845, 6.555, -10.109], [-3.805, 4.1, -9.521], [1.676, 5.752, -9.096], [1.834, 1.815, -8.939], [-2.029, 9.602, -8.8], [-1.381, 5.69, -8.557], [1.944, 3.832, -7.655], [-1.914, 7.689, -7.391], [-5.848, 7.68, -7.464], [-1.898, 3.696, -7.444], [-0.064, 0.016, -6.132], [0.065, 3.82, -6.158], [0.03, 7.711, -6.076], [-3.894, 7.685, -6.123], [0.0, 1.923, -4.76], [0.0, 5.77, -4.76], [-3.846, 5.77, -4.76], [-3.846, 9.616, -4.76], [-5.77, 5.77, -3.4], [1.923, 1.923, -3.4], [-1.923, 1.923, -3.4], [-1.923, 5.77, -3.4], [-5.77, 7.693, -2.04], [1.923, 3.846, -2.04], [-1.923, 3.846, -2.04], [-1.923, 7.693, -2.04], [0.0, 7.693, -0.68], [-3.846, 7.693, -0.68], [0.0, 0.0, -0.68], [0.0, 3.846, -0.68], [-3.846, 5.77, 0.68], [-3.846, 9.616, 0.68], [0.0, 1.923, 0.68], [0.0, 5.77, 0.68], [-1.923, 1.923, 2.04], [-1.923, 5.77, 2.04], [-1.923, 9.616, 2.04], [-5.77, 9.616, 2.04], [-1.923, 3.846, 3.4], [-1.923, 7.693, 3.4], [-5.77, 7.693, 3.4], [1.923, 3.846, 3.4], [0.0, 0.0, 4.76], [0.0, 3.846, 4.76], [-3.846, 3.846, 4.76], [-3.846, 7.693, 4.76], [0.024, 1.913, 6.189], [0.059, 5.764, 6.067], [-3.878, 5.783, 6.124], [-3.905, 9.615, 6.116], [-1.856, 5.881, 7.348], [-5.854, 5.812, 7.458], [1.908, 5.7, 7.519], [-5.749, 9.521, 7.608], [-1.875, 7.749, 8.771], [-1.866, 3.989, 8.667], [-5.684, 7.572, 9.028], [2.061, 3.712, 9.006], [1.288, 5.963, 10.366], [-3.821, 4.664, 9.943], [-0.08, 3.745, 10.179], [-3.6, 7.14, 10.268], [-3.606, 11.387, 10.692], [-0.322, 2.119, 11.799], [-4.191, 9.03, 11.646], [-0.441, 7.298, 11.848], [-1.304, 4.862, 12.663], [1.408, 1.008, 12.666], [-2.625, 7.494, 12.536], [-5.207, 6.162, 12.654], [2.314, 3.612, 12.856], [1.46, 6.277, 12.944], [-0.218, 2.376, 14.201], [-4.162, 8.739, 14.084], [-0.246, 7.605, 14.212], [-3.059, 6.203, 14.595], [-3.092, 11.246, 14.647], [0.709, 4.858, 14.747], [2.89, 4.818, 15.996], [-4.808, 7.392, 15.979], [-1.971, 3.594, 16.042], [-0.976, 6.131, 15.981], [1.886, 2.302, 16.061], [-2.039, 8.74, 16.036], [-3.1, 11.282, 17.239], [-3.107, 6.147, 17.22], [0.744, 4.873, 17.279], [-4.128, 8.773, 17.908], [-0.278, 7.508, 17.876], [-0.277, 2.371, 17.905], [-5.225, 6.221, 19.126], [-1.382, 4.953, 19.155], [2.479, 3.654, 19.162], [1.435, 1.134, 19.149], [-2.419, 7.548, 19.141], [1.435, 6.272, 19.168], [-4.132, 8.759, 20.456], [-0.286, 7.532, 20.403], [-0.268, 2.356, 20.455], [-3.081, 11.281, 21.037], [-3.117, 6.178, 21.045], [0.751, 4.847, 21.052]]}, "structure_relaxed_in_r2scan": {"lattice_angstrom": [[3.846, 3.846, 0.0], [-7.693, 7.693, 0.0], [-0.405, 4.819, 36.805]], "species": ["Sc", "Ni", "Sc", "Ni", "Sc", "Ni", "Ga", "Ga", "Ga", "Ga", "Ga", "Ga", "Ni", "Sc", "Sc", "Ni", "Ni", "Sc", "Si", "Si", "Si", "Sc", "Si", "Si", "Si", "Si", "Si", "Si", "Si", "Si", "Si", "Si", "Si", "Si", "Si", "Si", "Si", "Si", "Si", "Si", "Si", "Si", "Si", "Si", "Si", "Si", "Si", "Si", "Si", "Si", "Si", "Si", "Si", "Si", "Si", "Si", "Si", "Si", "Si", "Si", "Si", "Si", "Si", "Si", "Si", "Si", "Si", "Si", "Si", "Si", "Si", "Si", "Si", "Si", "Si", "Si", "Si", "Si", "Sc", "Si", "Si", "Si", "Si", "Si", "Si", "Si", "Sc", "Ni", "Ni", "Sc", "Sc", "Ni", "Ga", "Ga", "Ga", "Ga", "Ga", "Ga", "Ni", "Ni", "Sc", "Ni", "Sc", "Sc", "Ga", "Ga", "Ga", "Ga", "Ga", "Ga", "Sc", "Sc", "Sc", "Ni", "Ni", "Ni", "Ga", "Ga", "Ga", "Ga", "Ga", "Ga"], "cartesian_positions_angstrom": [[2.241, 2.659, -14.555], [-0.54, 1.326, -14.543], [-1.58, 3.918, -14.489], [-4.408, 7.693, -14.453], [-1.548, 8.989, -14.429], [-0.528, 6.443, -14.383], [-2.74, 6.34, -13.284], [1.248, 5.174, -13.222], [-6.574, 7.856, -13.195], [-3.757, 9.234, -12.672], [0.154, 2.665, -12.627], [-3.584, 4.002, -12.41], [-1.996, 7.884, -11.648], [-5.022, 6.503, -11.408], [-0.747, 5.248, -11.336], [-5.836, 9.201, -11.181], [-1.995, 2.63, -11.207], [2.875, 3.981, -11.209], [-3.774, 8.857, -10.234], [0.03, 2.799, -10.162], [-2.789, 6.598, -10.067], [-3.798, 4.127, -9.524], [1.566, 5.71, -9.114], [1.77, 1.817, -8.934], [-2.069, 9.616, -8.824], [-1.302, 5.649, -8.569], [1.928, 3.828, -7.646], [-1.932, 7.684, -7.423], [-5.857, 7.677, -7.462], [-1.895, 3.666, -7.443], [-0.071, 0.014, -6.126], [0.058, 3.812, -6.146], [0.015, 7.716, -6.089], [-3.896, 7.682, -6.125], [0.0, 1.923, -4.76], [0.0, 5.77, -4.76], [-3.846, 5.77, -4.76], [-3.846, 9.616, -4.76], [-5.77, 5.77, -3.4], [1.923, 1.923, -3.4], [-1.923, 1.923, -3.4], [-1.923, 5.77, -3.4], [-5.77, 7.693, -2.04], [1.923, 3.846, -2.04], [-1.923, 3.846, -2.04], [-1.923, 7.693, -2.04], [0.0, 7.693, -0.68], [-3.846, 7.693, -0.68], [0.0, 0.0, -0.68], [0.0, 3.846, -0.68], [-3.846, 5.77, 0.68], [-3.846, 9.616, 0.68], [0.0, 1.923, 0.68], [0.0, 5.77, 0.68], [-1.923, 1.923, 2.04], [-1.923, 5.77, 2.04], [-1.923, 9.616, 2.04], [-5.77, 9.616, 2.04], [-1.923, 3.846, 3.4], [-1.923, 7.693, 3.4], [-5.77, 7.693, 3.4], [1.923, 3.846, 3.4], [0.0, 0.0, 4.76], [0.0, 3.846, 4.76], [-3.846, 3.846, 4.76], [-3.846, 7.693, 4.76], [0.023, 1.914, 6.192], [0.058, 5.761, 6.063], [-3.884, 5.782, 6.122], [-3.907, 9.616, 6.12], [-1.863, 5.876, 7.343], [-5.853, 5.822, 7.457], [1.905, 5.7, 7.513], [-5.752, 9.529, 7.616], [-1.876, 7.746, 8.755], [-1.88, 3.984, 8.666], [-5.675, 7.572, 9.044], [2.071, 3.728, 9.005], [1.275, 5.954, 10.371], [-3.84, 4.67, 9.956], [-0.098, 3.736, 10.179], [-3.577, 7.131, 10.265], [-3.572, 11.396, 10.738], [-0.345, 2.114, 11.8], [-4.214, 9.029, 11.644], [-0.475, 7.285, 11.829], [-1.294, 4.872, 12.68], [1.401, 1.017, 12.65], [-2.678, 7.478, 12.494], [-5.238, 6.148, 12.662], [2.34, 3.623, 12.899], [1.46, 6.294, 12.95], [-0.191, 2.386, 14.193], [-4.15, 8.761, 14.084], [-0.238, 7.62, 14.192], [-3.051, 6.221, 14.6], [-3.074, 11.267, 14.664], [0.718, 4.872, 14.754], [2.9, 4.826, 15.995], [-4.798, 7.415, 15.981], [-1.945, 3.613, 16.026], [-0.968, 6.146, 15.962], [1.893, 2.316, 16.075], [-2.005, 8.754, 16.041], [-3.097, 11.28, 17.24], [-3.1, 6.16, 17.216], [0.753, 4.89, 17.271], [-4.103, 8.779, 17.913], [-0.26, 7.495, 17.873], [-0.269, 2.371, 17.906], [-5.211, 6.211, 19.128], [-1.378, 4.944, 19.157], [2.476, 3.646, 19.177], [1.448, 1.129, 19.125], [-2.409, 7.536, 19.138], [1.445, 6.263, 19.171], [-4.128, 8.752, 20.454], [-0.28, 7.527, 20.394], [-0.253, 2.352, 20.447], [-3.052, 11.3, 21.02], [-3.107, 6.184, 21.046], [0.755, 4.86, 21.058]]}}, {"contact_face": "(001)", "contact_strains_percent": [3.4, 0.0], "area_angstrom2": 118.4, "formula": "Ga48Ni30Sc34Si133", "electron_barrier_eV": 0.22, "hole_barrier_eV": 0.9, "interface_energy_J_per_m2": 0.91, "depth_of_the_deepest_atom_whose_bonding_differs_from_the_bulks_angstrom": 4.3, "k_mesh": [4, 2, 1], "largest_force_eV_per_angstrom": 0.055, "relaxation_settled": true, "thickest_mixed_layer_angstrom": 1.5, "contact_atoms": 112, "contact_atoms_over_3.6_angstrom_from_the_semiconductors": 71, "structure_from_the_learned_potential": {"lattice_angstrom": [[-7.693, 0.0, 0.0], [-3.846, -15.386, 0.0], [-1.382, 4.379, 36.862]], "species": ["Ni", "Sc", "Sc", "Ni", "Ni", "Sc", "Sc", "Ni", "Sc", "Sc", "Ni", "Ni", "Ga", "Ga", "Ga", "Ga", "Ga", "Ga", "Ga", "Ga", "Ga", "Ga", "Ga", "Ga", "Sc", "Ni", "Ni", "Sc", "Sc", "Sc", "Ni", "Ni", "Ni", "Sc", "Ni", "Sc", "Si", "Si", "Si", "Si", "Si", "Si", "Sc", "Si", "Sc", "Si", "Si", "Si", "Si", "Si", "Si", "Si", "Si", "Si", "Si", "Si", "Si", "Si", "Si", "Si", "Si", "Si", "Si", "Si", "Si", "Si", "Si", "Si", "Si", "Si", "Si", "Si", "Si", "Si", "Si", "Si", "Si", "Si", "Si", "Si", "Si", "Si", "Si", "Si", "Si", "Si", "Si", "Si", "Si", "Si", "Si", "Si", "Si", "Si", "Si", "Si", "Si", "Si", "Si", "Si", "Si", "Si", "Si", "Si", "Si", "Si", "Si", "Si", "Si", "Si", "Si", "Si", "Si", "Si", "Si", "Si", "Si", "Si", "Si", "Si", "Si", "Si", "Si", "Si", "Si", "Si", "Si", "Si", "Si", "Si", "Si", "Si", "Si", "Si", "Si", "Si", "Si", "Si", "Si", "Si", "Si", "Si", "Si", "Si", "Si", "Si", "Si", "Si", "Si", "Si", "Si", "Si", "Si", "Si", "Si", "Si", "Si", "Si", "Si", "Si", "Si", "Si", "Sc", "Sc", "Si", "Si", "Si", "Si", "Si", "Si", "Si", "Si", "Si", "Sc", "Ni", "Ni", "Ni", "Ni", "Sc", "Sc", "Sc", "Ni", "Sc", "Sc", "Ni", "Ga", "Ga", "Ga", "Ga", "Ga", "Ga", "Ga", "Ga", "Ga", "Ga", "Ga", "Ga", "Ni", "Sc", "Ni", "Sc", "Ni", "Ni", "Sc", "Ni", "Sc", "Sc", "Sc", "Ni", "Ga", "Ga", "Ga", "Ga", "Ga", "Ga", "Ga", "Ga", "Ga", "Ga", "Ga", "Ga", "Sc", "Sc", "Sc", "Sc", "Sc", "Sc", "Ni", "Ni", "Ni", "Ni", "Ni", "Ni", "Ga", "Ga", "Ga", "Ga", "Ga", "Ga", "Ga", "Ga", "Ga", "Ga", "Ga", "Ga"], "cartesian_positions_angstrom": [[-7.429, -10.728, -15.823], [-5.786, -12.915, -15.777], [-10.222, -10.329, -15.786], [-10.614, -13.374, -15.709], [-5.52, -2.994, -15.674], [-7.017, -7.703, -15.724], [-3.818, -5.083, -15.694], [-4.178, -8.16, -15.684], [-0.712, -2.624, -15.659], [-5.178, -0.109, -15.627], [-2.322, -0.468, -15.587], [-8.702, -5.502, -15.602], [-5.471, -10.086, -14.597], [-8.532, -12.46, -14.488], [-2.228, -7.263, -14.4], [-3.612, -2.246, -14.35], [-4.082, -15.117, -14.347], [-6.689, -4.688, -14.325], [-3.84, -12.146, -13.896], [-5.044, -6.753, -13.834], [-7.021, -14.501, -13.783], [-8.273, -9.42, -13.81], [-6.458, -1.981, -13.628], [-1.941, -4.374, -13.53], [-3.483, -9.269, -12.955], [-6.155, -8.637, -12.846], [-9.548, -11.171, -12.754], [-7.827, -6.606, -12.701], [-1.69, -1.48, -12.563], [-6.579, -11.59, -12.527], [-4.647, -0.757, -12.476], [-3.166, -6.196, -12.372], [-4.867, -13.964, -12.34], [-4.788, -3.89, -12.292], [-7.577, -3.79, -12.138], [-9.384, -13.572, -12.027], [-7.086, -0.234, -11.72], [-3.774, -11.68, -11.487], [-6.922, -14.797, -11.363], [-4.756, -7.643, -11.37], [-7.116, -8.941, -10.884], [-8.546, -10.809, -10.808], [-2.053, -4.002, -10.691], [-3.821, -1.799, -10.526], [-1.972, -7.747, -10.534], [-7.545, -2.2, -10.458], [-7.605, -5.542, -10.291], [-3.976, -5.742, -10.196], [-3.856, -13.628, -10.194], [-3.975, -9.706, -10.127], [-7.604, -13.018, -9.986], [-1.856, -1.848, -9.02], [-5.679, -1.945, -9.0], [-5.898, -9.49, -8.878], [-9.685, -9.885, -8.875], [-9.6, -13.509, -8.815], [-5.826, -5.697, -8.772], [-1.863, -5.774, -8.727], [-5.686, -13.387, -8.72], [-5.738, -0.079, -7.54], [-1.939, -3.767, -7.508], [-9.556, -7.803, -7.512], [-1.896, -0.013, -7.501], [-5.738, -3.77, -7.493], [-5.816, -11.427, -7.464], [-5.76, -7.643, -7.472], [-9.694, -11.638, -7.383], [-3.836, -0.022, -6.144], [-7.721, -11.544, -6.102], [-7.661, -7.7, -6.113], [0.035, -0.015, -6.145], [-3.919, -11.521, -6.079], [-3.822, -7.699, -6.146], [-3.849, -3.83, -6.117], [-7.676, -3.823, -6.148], [-7.693, -13.462, -4.76], [-7.693, -9.616, -4.76], [-7.693, -5.77, -4.76], [-3.846, -13.462, -4.76], [-3.846, -9.616, -4.76], [-3.846, -5.77, -4.76], [-3.846, -1.923, -4.76], [-7.693, -1.923, -4.76], [-1.923, -1.923, -3.4], [-5.77, -13.462, -3.4], [-5.77, -9.616, -3.4], [-5.77, -1.923, -3.4], [-9.616, -13.462, -3.4], [-9.616, -9.616, -3.4], [-1.923, -5.77, -3.4], [-5.77, -5.77, -3.4], [-1.923, 0.0, -2.04], [-5.77, -11.539, -2.04], [-5.77, -7.693, -2.04], [-5.77, 0.0, -2.04], [-9.616, -11.539, -2.04], [-9.616, -7.693, -2.04], [-1.923, -3.846, -2.04], [-5.77, -3.846, -2.04], [-7.693, -3.846, -0.68], [0.0, 0.0, -0.68], [-3.846, -11.539, -0.68], [-3.846, -3.846, -0.68], [-3.846, 0.0, -0.68], [-7.693, -11.539, -0.68], [-7.693, -7.693, -0.68], [-3.846, -7.693, -0.68], [-7.693, -1.923, 0.68], [-3.846, -13.462, 0.68], [-3.846, -9.616, 0.68], [-3.846, -1.923, 0.68], [-7.693, -13.462, 0.68], [-7.693, -9.616, 0.68], [-7.693, -5.77, 0.68], [-3.846, -5.77, 0.68], [-5.77, -5.77, 2.04], [-5.77, -1.923, 2.04], [-9.616, -13.462, 2.04], [-1.923, -5.77, 2.04], [-1.923, -1.923, 2.04], [-5.77, -13.462, 2.04], [-5.77, -9.616, 2.04], [-9.616, -9.616, 2.04], [-5.77, -3.846, 3.4], [-5.77, 0.0, 3.4], [-9.616, -11.539, 3.4], [-1.923, -3.846, 3.4], [-1.923, 0.0, 3.4], [-5.77, -11.539, 3.4], [-5.77, -7.693, 3.4], [-9.616, -7.693, 3.4], [-3.846, -7.693, 4.76], [-3.846, -3.846, 4.76], [-3.846, 0.0, 4.76], [-7.693, -7.693, 4.76], [-7.693, -3.846, 4.76], [0.0, 0.0, 4.76], [-3.846, -11.539, 4.76], [-7.693, -11.539, 4.76], [-3.774, -5.763, 6.119], [-3.844, -1.926, 6.041], [-7.7, -13.457, 6.15], [-7.751, -5.754, 6.088], [-7.683, -1.919, 6.067], [-3.852, -13.458, 6.157], [-3.793, -9.634, 6.136], [-7.763, -9.646, 6.23], [-5.783, -5.662, 7.325], [-1.933, -1.904, 7.33], [-5.74, -1.872, 7.367], [-5.714, -9.82, 7.442], [-5.784, -13.449, 7.533], [-9.618, -13.449, 7.537], [-1.888, -5.762, 7.568], [-9.718, -9.596, 7.736], [-5.682, -7.747, 8.443], [-1.952, -0.065, 8.766], [-9.603, -15.423, 8.823], [-5.668, -3.673, 8.824], [-1.839, -3.662, 8.844], [-9.758, -11.619, 9.036], [-5.717, -11.63, 9.069], [-3.843, -5.793, 9.328], [-7.56, -5.769, 9.43], [-2.094, -7.862, 9.566], [-7.502, -8.521, 9.788], [-7.745, -0.62, 9.997], [-3.795, -0.345, 10.199], [-3.751, -3.217, 10.206], [-7.536, -3.153, 10.209], [-7.782, -10.809, 10.227], [-3.907, -12.638, 10.438], [-5.497, -7.418, 10.772], [-3.688, -9.803, 11.469], [-9.563, -11.854, 11.346], [-3.3, -7.125, 11.538], [-4.797, -14.565, 11.579], [-6.498, -9.324, 11.714], [-9.822, -14.837, 11.686], [-6.495, -12.466, 11.757], [-5.186, -4.782, 11.854], [-4.335, -1.777, 11.821], [-1.652, -2.041, 11.888], [-8.231, -7.188, 12.051], [-7.789, -4.29, 12.073], [-2.281, -5.09, 12.587], [-7.022, -15.16, 12.712], [-8.463, -10.217, 12.84], [-6.438, -2.424, 12.87], [-3.793, -12.64, 12.906], [-5.235, -7.721, 13.179], [-8.685, -13.072, 13.448], [-5.494, -10.596, 13.559], [-2.489, -8.208, 13.616], [-0.266, -0.384, 13.591], [-3.638, -3.136, 13.654], [-6.807, -5.655, 13.798], [-2.373, -1.203, 14.689], [-8.456, -3.424, 14.762], [-10.657, -13.963, 14.757], [-5.141, -0.76, 14.747], [-8.874, -6.398, 14.838], [-7.507, -11.432, 14.799], [-5.842, -13.6, 14.798], [-5.639, -3.784, 14.902], [-3.935, -5.9, 14.911], [-10.342, -11.021, 14.897], [-7.273, -8.559, 14.936], [-4.34, -8.946, 14.994], [-0.373, -0.383, 16.089], [-3.58, -2.94, 16.138], [-6.842, -5.561, 16.239], [-2.348, -8.143, 16.171], [-5.553, -10.73, 16.134], [-8.689, -13.247, 16.058], [-6.495, -2.455, 16.707], [-1.98, -5.069, 16.727], [-5.258, -7.641, 16.783], [-8.418, -10.269, 16.783], [-3.923, -12.802, 16.72], [-7.094, -15.348, 16.681], [-4.815, -4.666, 18.014], [-8.09, -7.329, 18.039], [-3.613, -9.897, 18.023], [-6.781, -12.455, 18.011], [-9.959, -14.957, 17.996], [-1.608, -2.113, 18.009], [-5.13, -14.576, 17.995], [-4.484, -1.695, 18.004], [-7.697, -4.232, 18.024], [-3.222, -6.837, 18.032], [-6.441, -9.463, 18.056], [-9.639, -12.038, 17.994], [-6.455, -2.472, 19.28], [-1.999, -5.009, 19.25], [-5.199, -7.678, 19.283], [-8.448, -10.302, 19.311], [-3.95, -12.807, 19.279], [-7.111, -15.33, 19.265], [-0.39, -0.398, 19.939], [-3.575, -2.92, 19.91], [-6.773, -5.542, 19.813], [-2.336, -8.194, 19.872], [-5.545, -10.76, 19.935], [-8.746, -13.231, 19.93]]}, "structure_relaxed_in_r2scan": {"lattice_angstrom": [[-7.693, 0.0, 0.0], [-3.846, -15.386, 0.0], [-1.4, 4.38, 36.838]], "species": ["Ni", "Sc", "Sc", "Ni", "Ni", "Sc", "Sc", "Ni", "Sc", "Sc", "Ni", "Ni", "Ga", "Ga", "Ga", "Ga", "Ga", "Ga", "Ga", "Ga", "Ga", "Ga", "Ga", "Ga", "Sc", "Ni", "Ni", "Sc", "Sc", "Sc", "Ni", "Ni", "Ni", "Sc", "Ni", "Sc", "Si", "Si", "Si", "Si", "Si", "Si", "Sc", "Si", "Sc", "Si", "Si", "Si", "Si", "Si", "Si", "Si", "Si", "Si", "Si", "Si", "Si", "Si", "Si", "Si", "Si", "Si", "Si", "Si", "Si", "Si", "Si", "Si", "Si", "Si", "Si", "Si", "Si", "Si", "Si", "Si", "Si", "Si", "Si", "Si", "Si", "Si", "Si", "Si", "Si", "Si", "Si", "Si", "Si", "Si", "Si", "Si", "Si", "Si", "Si", "Si", "Si", "Si", "Si", "Si", "Si", "Si", "Si", "Si", "Si", "Si", "Si", "Si", "Si", "Si", "Si", "Si", "Si", "Si", "Si", "Si", "Si", "Si", "Si", "Si", "Si", "Si", "Si", "Si", "Si", "Si", "Si", "Si", "Si", "Si", "Si", "Si", "Si", "Si", "Si", "Si", "Si", "Si", "Si", "Si", "Si", "Si", "Si", "Si", "Si", "Si", "Si", "Si", "Si", "Si", "Si", "Si", "Si", "Si", "Si", "Si", "Si", "Si", "Si", "Si", "Si", "Si", "Sc", "Sc", "Si", "Si", "Si", "Si", "Si", "Si", "Si", "Si", "Si", "Sc", "Ni", "Ni", "Ni", "Ni", "Sc", "Sc", "Sc", "Ni", "Sc", "Sc", "Ni", "Ga", "Ga", "Ga", "Ga", "Ga", "Ga", "Ga", "Ga", "Ga", "Ga", "Ga", "Ga", "Ni", "Sc", "Ni", "Sc", "Ni", "Ni", "Sc", "Ni", "Sc", "Sc", "Sc", "Ni", "Ga", "Ga", "Ga", "Ga", "Ga", "Ga", "Ga", "Ga", "Ga", "Ga", "Ga", "Ga", "Sc", "Sc", "Sc", "Sc", "Sc", "Sc", "Ni", "Ni", "Ni", "Ni", "Ni", "Ni", "Ga", "Ga", "Ga", "Ga", "Ga", "Ga", "Ga", "Ga", "Ga", "Ga", "Ga", "Ga"], "cartesian_positions_angstrom": [[-7.434, -10.72, -15.849], [-5.789, -12.896, -15.788], [-10.208, -10.322, -15.803], [-10.61, -13.383, -15.72], [-5.515, -2.985, -15.686], [-7.019, -7.684, -15.698], [-3.819, -5.074, -15.69], [-4.182, -8.158, -15.679], [-0.689, -2.604, -15.66], [-5.149, -0.084, -15.631], [-2.297, -0.461, -15.548], [-8.712, -5.484, -15.588], [-5.468, -10.101, -14.626], [-8.546, -12.47, -14.49], [-2.221, -7.271, -14.425], [-3.606, -2.249, -14.358], [-4.065, -15.094, -14.326], [-6.689, -4.696, -14.341], [-3.821, -12.127, -13.927], [-5.053, -6.738, -13.858], [-7.004, -14.477, -13.759], [-8.282, -9.411, -13.84], [-6.41, -1.995, -13.64], [-1.937, -4.356, -13.55], [-3.489, -9.266, -12.99], [-6.154, -8.652, -12.892], [-9.56, -11.151, -12.757], [-7.824, -6.606, -12.71], [-1.676, -1.455, -12.567], [-6.593, -11.535, -12.538], [-4.624, -0.776, -12.432], [-3.163, -6.214, -12.368], [-4.844, -13.994, -12.272], [-4.757, -3.928, -12.344], [-7.571, -3.779, -12.142], [-9.367, -13.536, -12.02], [-7.028, -0.254, -11.744], [-3.823, -11.695, -11.522], [-6.915, -14.793, -11.347], [-4.798, -7.629, -11.423], [-7.137, -8.933, -10.94], [-8.557, -10.799, -10.816], [-2.036, -4.07, -10.716], [-3.846, -1.88, -10.529], [-1.959, -7.758, -10.535], [-7.546, -2.204, -10.474], [-7.588, -5.567, -10.29], [-3.978, -5.789, -10.193], [-3.885, -13.615, -10.189], [-3.991, -9.719, -10.186], [-7.603, -13.009, -9.971], [-1.872, -1.816, -9.07], [-5.694, -1.974, -8.995], [-5.911, -9.493, -8.919], [-9.722, -9.911, -8.873], [-9.617, -13.524, -8.819], [-5.819, -5.713, -8.767], [-1.874, -5.776, -8.701], [-5.694, -13.38, -8.692], [-5.747, -0.092, -7.547], [-1.948, -3.753, -7.523], [-9.546, -7.825, -7.513], [-1.907, -0.015, -7.5], [-5.753, -3.786, -7.481], [-5.818, -11.408, -7.465], [-5.742, -7.666, -7.481], [-9.705, -11.662, -7.379], [-3.846, -0.025, -6.144], [-7.725, -11.541, -6.105], [-7.649, -7.704, -6.119], [0.028, -0.016, -6.147], [-3.926, -11.521, -6.073], [-3.813, -7.703, -6.146], [-3.848, -3.83, -6.121], [-7.694, -3.821, -6.149], [-7.693, -13.462, -4.76], [-7.693, -9.616, -4.76], [-7.693, -5.77, -4.76], [-3.846, -13.462, -4.76], [-3.846, -9.616, -4.76], [-3.846, -5.77, -4.76], [-3.846, -1.923, -4.76], [-7.693, -1.923, -4.76], [-1.923, -1.923, -3.4], [-5.77, -13.462, -3.4], [-5.77, -9.616, -3.4], [-5.77, -1.923, -3.4], [-9.616, -13.462, -3.4], [-9.616, -9.616, -3.4], [-1.923, -5.77, -3.4], [-5.77, -5.77, -3.4], [-1.923, 0.0, -2.04], [-5.77, -11.539, -2.04], [-5.77, -7.693, -2.04], [-5.77, 0.0, -2.04], [-9.616, -11.539, -2.04], [-9.616, -7.693, -2.04], [-1.923, -3.846, -2.04], [-5.77, -3.846, -2.04], [-7.693, -3.846, -0.68], [0.0, 0.0, -0.68], [-3.846, -11.539, -0.68], [-3.846, -3.846, -0.68], [-3.846, 0.0, -0.68], [-7.693, -11.539, -0.68], [-7.693, -7.693, -0.68], [-3.846, -7.693, -0.68], [-7.693, -1.923, 0.68], [-3.846, -13.462, 0.68], [-3.846, -9.616, 0.68], [-3.846, -1.923, 0.68], [-7.693, -13.462, 0.68], [-7.693, -9.616, 0.68], [-7.693, -5.77, 0.68], [-3.846, -5.77, 0.68], [-5.77, -5.77, 2.04], [-5.77, -1.923, 2.04], [-9.616, -13.462, 2.04], [-1.923, -5.77, 2.04], [-1.923, -1.923, 2.04], [-5.77, -13.462, 2.04], [-5.77, -9.616, 2.04], [-9.616, -9.616, 2.04], [-5.77, -3.846, 3.4], [-5.77, 0.0, 3.4], [-9.616, -11.539, 3.4], [-1.923, -3.846, 3.4], [-1.923, 0.0, 3.4], [-5.77, -11.539, 3.4], [-5.77, -7.693, 3.4], [-9.616, -7.693, 3.4], [-3.846, -7.693, 4.76], [-3.846, -3.846, 4.76], [-3.846, 0.0, 4.76], [-7.693, -7.693, 4.76], [-7.693, -3.846, 4.76], [0.0, 0.0, 4.76], [-3.846, -11.539, 4.76], [-7.693, -11.539, 4.76], [-3.764, -5.763, 6.118], [-3.83, -1.928, 6.047], [-7.691, -13.46, 6.146], [-7.749, -5.759, 6.079], [-7.643, -1.912, 6.09], [-3.828, -13.459, 6.151], [-3.807, -9.635, 6.146], [-7.78, -9.649, 6.236], [-5.784, -5.656, 7.292], [-1.912, -1.937, 7.34], [-5.696, -1.862, 7.428], [-5.734, -9.839, 7.456], [-5.759, -13.445, 7.516], [-9.602, -13.444, 7.554], [-1.86, -5.867, 7.604], [-9.741, -9.602, 7.77], [-5.727, -7.749, 8.442], [-1.938, -0.068, 8.728], [-9.525, -15.399, 8.889], [-5.626, -3.666, 8.889], [-1.768, -3.686, 8.852], [-9.787, -11.63, 9.074], [-5.732, -11.655, 9.088], [-3.883, -5.787, 9.271], [-7.471, -5.706, 9.47], [-2.103, -7.851, 9.566], [-7.526, -8.498, 9.813], [-7.734, -0.599, 9.983], [-3.645, 0.002, 10.331], [-3.671, -3.29, 10.235], [-7.474, -3.084, 10.281], [-7.806, -10.786, 10.248], [-3.908, -12.656, 10.422], [-5.472, -7.449, 10.762], [-3.702, -9.821, 11.562], [-9.575, -11.856, 11.358], [-3.273, -7.135, 11.477], [-4.81, -14.596, 11.558], [-6.534, -9.322, 11.711], [-9.824, -14.809, 11.726], [-6.532, -12.532, 11.687], [-5.216, -4.796, 11.793], [-4.366, -1.739, 11.677], [-1.694, -2.026, 11.895], [-8.23, -7.17, 12.064], [-7.814, -4.275, 12.088], [-2.305, -5.062, 12.576], [-7.07, -15.17, 12.82], [-8.493, -10.194, 12.86], [-6.434, -2.406, 12.863], [-3.854, -12.618, 12.913], [-5.242, -7.718, 13.17], [-8.702, -13.046, 13.473], [-5.55, -10.622, 13.559], [-2.498, -8.179, 13.611], [-0.27, -0.383, 13.599], [-3.682, -3.1, 13.617], [-6.797, -5.649, 13.782], [-2.378, -1.195, 14.681], [-8.472, -3.395, 14.754], [-10.678, -13.958, 14.739], [-5.169, -0.751, 14.774], [-8.886, -6.373, 14.792], [-7.533, -11.416, 14.808], [-5.851, -13.568, 14.81], [-5.665, -3.752, 14.856], [-3.954, -5.889, 14.902], [-10.364, -11.0, 14.91], [-7.267, -8.54, 14.914], [-4.354, -8.939, 14.971], [-0.402, -0.37, 16.09], [-3.587, -2.94, 16.106], [-6.861, -5.563, 16.203], [-2.353, -8.138, 16.154], [-5.558, -10.726, 16.124], [-8.706, -13.246, 16.058], [-6.505, -2.444, 16.695], [-1.986, -5.065, 16.698], [-5.259, -7.647, 16.766], [-8.416, -10.248, 16.771], [-3.922, -12.798, 16.716], [-7.097, -15.344, 16.67], [-4.82, -4.667, 17.972], [-8.087, -7.319, 18.034], [-3.609, -9.909, 18.008], [-6.775, -12.458, 17.993], [-9.973, -14.967, 17.991], [-1.618, -2.125, 18.0], [-5.137, -14.577, 17.989], [-4.49, -1.706, 17.974], [-7.693, -4.238, 17.991], [-3.212, -6.84, 18.011], [-6.434, -9.469, 18.042], [-9.628, -12.044, 17.976], [-6.467, -2.473, 19.266], [-2.007, -4.985, 19.216], [-5.196, -7.678, 19.256], [-8.436, -10.307, 19.292], [-3.953, -12.79, 19.259], [-7.124, -15.324, 19.252], [-0.412, -0.402, 19.92], [-3.607, -2.912, 19.882], [-6.776, -5.527, 19.787], [-2.341, -8.209, 19.851], [-5.561, -10.76, 19.915], [-8.744, -13.231, 19.906]]}}], "notes_on_the_results": {"notes": ["the chemical potentials given are in the middle of the range that the two crystals allow; the search could add or remove atoms at those, as if from a reservoir, and the interface energy includes what that gained; had the two crystals been their only source, with pure elements left over, the same cells would give about 1.7 J/m², or less if those elements reacted in turn"]}, "run_times": ["structure search with the learned potential PET-MAD, 2 runs (122 to 245 atoms): 894 to 1,575 s each on 16 vCPUs (AMD EPYC).", "r²SCAN relaxation in our DFT code (122 atoms): 193 s on 16 vCPUs (AMD EPYC).", "r²SCAN single point in our DFT code (122 atoms): 1,579 s on 16 vCPUs (Intel Xeon).", "r²SCAN relaxation in our DFT code (245 atoms): 412 s on 60 vCPUs (AMD EPYC).", "r²SCAN single point in our DFT code (245 atoms): 145 s on 60 vCPUs (AMD EPYC)."]}